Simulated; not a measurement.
{"film": "amorphous In–Ga–Zn oxide (In:Ga:Zn = 2:3:1)", "defect": "one added H", "method": "Plane-wave PAW DFT in VASP 6.6.1, with the potentials In_d, Ga_d_GW, Zn, O and H, at 450 eV, in a periodic amorphous cell of about 72 metal atoms, made self-consistent at the one k-point (¼, ¼, ¼). Each run begins with a rough one in PBEsol, which in a charged cell gives a BRMIX warning, as it starts from neutral atoms. Every run is a single point at a structure that r²SCAN relaxed in our DFT code, in a cell that a learned potential had quenched. A defect's structure is a minimum from a search about one site. It needn't be the lowest there, nor its charge the stable one. The cell has one defect for about 100 O, and a uniform background cancels any charge. Its O are matched to the perfect film's by the least movement, which also names any vacant site, and a distance from the defect is from the nearest of that site and its H. r²SCAN and LAK are meta-GGAs, and HSE06 is a screened hybrid. A shift is a core electron's binding energy, as XPS sees it, less its element's mean in the perfect cell. An initial-state shift has no hole, and is that of the depth of r²SCAN's 1s level, for the metals too. A shift with the hole comes from the cost in total energy of taking an electron from one atom's O 1s, In 3d, Ga 2p or Zn 2p shell and out of the cell, while the valence electrons relax, without spin, and the atoms and the other core electrons are held. That cost less the 1s level's depth is set against its mean over eight O, or two atoms of that metal, drawn at random from the perfect cell, and the difference is added to the initial-state shift. A defect's cell is aligned with the perfect one on the levels of the half of the atoms that lie furthest from the defect. The atoms described are any hydroxyl's O, the nearest metal to any H on metal and, where electrons are trapped, the nearby metal or pair of metals whose spheres gain most s electrons in r²SCAN. Beside an H, those must also match the metals that hold the electrons in our DFT code. If that leaves no O or no metal, the most changed one is added, which is that within 4 Å whose 1s level the defect moves most, up or down. In, Ga and Zn count as bonded to O within 2.65, 2.35 and 2.5 Å, and to H within 2.45, 2.2 and 2.25, and H to O within 1.3.", "film's_making": "The film is modelled by 8 cubic, periodic and stoichiometric cells of 174 atoms, with no surface and no hydrogen of their own. A learned potential cooled each from a melt, at 10 K/ps from 1,900 to 700 K, at no pressure. r²SCAN relaxed the cells to zero pressure, though a cube keeps a shear stress of about 1 GPa, and aged them: it put a vacancy (neutral, and +2) or a proton at each O, or a hydride beside each metal atom, relaxed, undid that and relaxed again, and kept any form that was over 0.04 eV lower with no O–O or metal–metal bond. A wider search can still find lower ones. A sputtered or ALD film isn't made so, and its structure may differ.", "known_errors": "An initial-state shift can have the wrong sign beside a defect: in our first 450 or so defects, r²SCAN's hole added 0.4 to 1.0 eV at a hydroxyl, and took 0.3 to 1.0 eV from a metal with trapped electrons, 0.2 ± 0.1 from a hydride's metal and 0.1 ± 0.2 from an O beside a vacancy. Beside a charged defect that was alone, with no free carriers, the shifts would be roughly 0.2 eV higher for each positive charge and lower for each negative one, which can be 100% of them, and that isn't added. The few drawn atoms leave the zero of the shifts with a hole unsure by about 0.04 eV, or 8% of a shift of 0.5 eV. In five defects' cells, a cutoff of 600 eV or four k-points moved r²SCAN's shifts by at most 0.01 eV, or 2% of their mean size. Between gases, such shifts were within about 5% of those of PySCF with all electrons, though each metal had only two or three gases. No larger cell was tried, and no second code has repeated a film.", "lab_check": "Against hydroxyls' measured O 1s shifts in eight crystalline hydroxides and oxyhydroxides, r²SCAN's were 14% (0.16 eV) off on average, mostly too small, which passes our bar of 25%. LAK's and HSE06's were 12% off. In amorphous InGaZnO₄, ZnGa₂O₄ and ZnAl₂O₄, seven separations of O 1s from a metal's line, less the same in that metal's own oxide, were 92% (0.23 eV) off in r²SCAN, which misses that bar, though the sources themselves scatter by 0.1 to 0.3 eV. The shifts of metal–metal bonds in GaSe and InSe had the right sign and were 33% too small, but are too few for a test. No shift at a vacancy or a hydride was checked.", "series": "XPS shifts: added H atoms in amorphous In–Ga–Zn oxide (In:Ga:Zn = 2:3:1)", "cell": {"name": "cell 1, site 82", "atoms_with_no_defect": "In24 Ga36 Zn12 O102", "side_Å": 13.03, "film's_density_g/cm³": 5.81}, "charge": "−1", "hydrogen_is": "H on metal", "atoms_within_4_Å_of_the_defect_or_described_below,_by_their_numbers_in_this_cell,_xyz_in_Å": "H 174: 0.00 0.00 0.00; Ga 30: -1.49 0.01 0.54; In 12: 1.17 0.10 -1.81; O 74: 1.49 -1.58 1.13; O 96: 1.62 1.90 -0.74; O 82: -2.56 -0.60 -0.82; O 91: -1.54 -1.31 1.90; O 89: -2.00 1.66 1.09; O 102: -0.67 -0.34 -2.72; Ga 26: 0.19 -1.71 2.45; Zn 63: -1.46 -1.92 -1.85; O 158: 1.65 -1.94 -1.76; Ga 45: 0.84 3.19 0.31; O 164: 0.70 -0.06 3.33; O 131: 0.65 2.69 2.06; O 90: -1.46 2.37 -2.09; In 17: 1.28 -3.25 -0.16; Ga 44: 1.71 1.41 2.83; O 106: -0.77 -3.48 -0.75; O 115: 3.14 0.80 1.83; Ga 51: 3.18 -1.07 1.69; O 127: 3.55 0.28 -1.62; In 23: -2.64 0.83 -2.80", "about_this_form": ["This form came from a search for H on metal, which usually isn't the lowest at this charge: in r²SCAN a hydroxyl beside a metal–metal bond is often lower.", "The film doesn't go back once this defect is undone, so its changes include a lasting rearrangement."], "atoms": [{"line": "O 1s of atom 102", "is": "the most changed O within 4 Å", "neighbours_(and_how_many_O_each_metal_has)": "Zn at 1.97 Å (4 O), In at 2.10 Å (5 O), In at 2.29 Å (7 O), In at 2.34 Å (6 O)", "from_the_defect_Å": 2.83, "in_the_perfect_film": "Ga at 1.84 Å (4 O), Zn at 2.02 Å (4 O), In at 2.04 Å (5 O)", "moved_from_there_Å": 1.95, "initial-state_shift_in_r²SCAN_eV": -0.91, "of_which_the_change_from_the_perfect_film_eV": -0.46, "shift_with_the_hole_eV": {"r²SCAN": -1.21, "LAK": -1.26, "HSE06": -1.24}}, {"line": "Ga 2p of atom 30", "is": "the nearest metal to an H on metal", "neighbours": "O at 1.81, 1.83 and 1.90 Å; H at 1.59 Å; nearest metal Ga at 3.07 Å", "from_the_defect_Å": 1.59, "in_the_perfect_film": "O at 1.80, 1.84, 1.86 and 1.90 Å; nearest metal Zn at 2.79 Å", "moved_from_there_Å": 0.22, "initial-state_shift_in_r²SCAN_eV": -0.1, "of_which_the_change_from_the_perfect_film_eV": 0.07, "shift_with_the_hole_eV": {"r²SCAN": -0.31, "LAK": -0.32, "HSE06": -0.33}}], "other_atoms_within_4_Å": {"columns": "the atom (and its neighbours), its distance from the defect in Å, its initial-state shift in r²SCAN, and the change in that from the perfect film, in eV", "rows": ["In 12 (5 O and 1 H, was 5 O) 2.16 0.09 0.12", "O 74 (InGa2) 2.45 0.20 0.03", "O 96 (InGa2) 2.60 0.21 0.02", "O 82 (In2GaZn) 2.75 -0.13 -0.07", "O 91 (InGa2) 2.77 0.53 -0.01", "O 89 (InGaZn) 2.82 -0.17 -0.19", "Ga 26 (5 O) 2.99 0.35 0.04", "Zn 63 (4 O) 3.04 0.04 -0.24", "O 158 (In3) 3.10 -0.26 0.13", "Ga 45 (4 O) 3.31 -0.10 0.02", "O 164 (Ga3) 3.40 0.33 0.01", "O 131 (InGa2Zn) 3.45 0.04 -0.02", "O 90 (In3) 3.48 -0.87 -0.14", "In 17 (5 O) 3.50 0.51 0.05", "Ga 44 (4 O) 3.59 0.13 -0.01", "O 106 (In2Zn2) 3.64 0.41 0.08", "O 115 (Ga3) 3.72 0.84 0.03", "Ga 51 (4 O) 3.76 -0.14 0.04", "O 127 (InGa2) 3.91 -0.10 -0.27", "In 23 (7 O, was 6 O) 3.94 -0.10 0.01"]}, "initial-state_shifts_in_r²SCAN_of_the_cell's_102_O": {"mean_change_from_the_perfect_film_of_the_13_within_4_Å_eV": -0.07, "greatest_eV": {"here": 1.2, "at_the_same_sites_in_the_perfect_film": 1.22}, "number_over_+0.8_eV": {"here": 3, "at_the_same_sites_in_the_perfect_film": 3}}, "rough_addition_to_the_shifts_beside_the_defect_if_it_were_alone,_with_no_background_or_free_carriers,_as_a_point_charge_in_the_film's_calculated_static_permittivity_eV": -0.2, "mean_seconds_for_one_hole_on_16_vCPUs,_with_the_last_two_starting_from_r²SCAN's_orbitals": {"the start in PBEsol": 254, "r²SCAN": 450, "LAK": 590, "HSE06": 2678}, "run_times": ["r²SCAN ground state, with core levels and field gradients, in VASP, 2 runs (174 to 175 atoms): 530 to 586 s each on 16 vCPUs (AMD EPYC, Intel Xeon).", "single points with a core hole in r²SCAN, then LAK, then HSE06, in VASP, 2 runs (175 atoms): 3,827 to 4,121 s each on 16 vCPUs (AMD EPYC, Intel Xeon).", "LAK ground state, with core levels and field gradients, in VASP (175 atoms): 862 s on 16 vCPUs (AMD EPYC).", "HSE06 ground state, with core levels and field gradients, in VASP (175 atoms): 3,119 s on 16 vCPUs (Intel Xeon)."]}